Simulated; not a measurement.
{"formula": "SrCuBi", "space_group": "P-6m2", "property": "relaxed structure and formation energy", "method": {"name": "r²SCAN+rVV10", "program": "dft"}, "notes": ["A learned potential took the relaxation's first steps, and DFT finished it. No distortion of lower symmetry was looked for, except any that an order of spins or orbitals brings, so the crystal may be unstable against one.", "The values with spin–orbit coupling rest on a further run, with no atom moved. All the others leave it out. In our tests on four compounds of Pb, formation energies lay 0.12 eV per atom below measured enthalpies on average without the coupling, and 0.03 below with it.", "The hull is built from a list of measured and predicted phases of these elements, in the same method. Most of those were relaxed by a learned potential and then loosely by DFT, which in a few left the potential's cell as it was.", "In our tests the cohesive energies of 22 transition metals missed by 0.4 eV per atom on average, and a compound carries its elements' errors in proportion.", "Without spin–orbit coupling, which lowers free atoms of Tl, Pb, Bi and Po, the cohesive energy is too high.", "The states at the Fermi level are averaged over about 0.1 eV.", "The formation energy is relative to fcc Sr (ferromagnetic in r²SCAN+rVV10, unlike the real metal; the moments lower that metal by about 8 meV per Sr atom), fcc Cu and rhombohedral Bi."], "structure": {"cell": {"a": 4.557, "c": 4.6}, "sites": [["Sr", "1a", 0, 0, 0], ["Cu", "1d", "1/3", "2/3", 0.5], ["Bi", "1f", "2/3", "1/3", 0.5]], "relaxed_in": "r²SCAN+rVV10", "before_relaxation": {"source": "a calculated one from the Alexandria database", "space_group": "P-6m2", "cell": {"a": 4.625, "c": 4.664}, "sites": [["Sr", "1a", 0, 0, 0], ["Cu", "1d", "1/3", "2/3", 0.5], ["Bi", "1f", "2/3", "1/3", 0.5]]}}, "values": {"formation_energy_eV_per_atom": -0.599, "energy_above_hull_meV_per_atom": 81, "cohesive_energy_eV_per_atom": 3.47, "band_gap_eV": 0.0, "states_at_fermi_level_per_eV_per_atom": 0.21, "unenhanced_sommerfeld_coefficient_mJ_per_K2_per_mol_of_atoms": 0.5, "density_g_per_cm3": 7.23, "volume_Å3_per_atom": 27.58, "magnetic_order": "none", "formation_energy_with_spin_orbit_eV_per_atom": -0.576, "band_gap_with_spin_orbit_eV": 0.0, "states_at_fermi_level_with_spin_orbit_per_eV_per_atom": 0.22, "dimensions_of_bonding": 3, "is_polar": false, "nearest_neighbours_Å": {"Cu–Bi": 2.63, "Sr–Cu": 3.49}, "neighbours": {"Sr": "6 Cu at 3.49 Å and 6 Bi at 3.49 Å", "Cu": "3 Bi at 2.63 Å and 6 Sr at 3.49 Å", "Bi": "3 Cu at 2.63 Å and 6 Sr at 3.49 Å"}, "lowest_mixture_of_other_formulas": [{"formula": "Sr11Bi10", "space_group": "I4/mmm", "share_of_atoms": 0.538, "formation_energy_eV_per_atom": -1.06, "structure_is_from": "the Materials Project"}, {"formula": "Cu", "share_of_atoms": 0.333}, {"formula": "Sr2Bi3", "space_group": "Pnna", "share_of_atoms": 0.128, "formation_energy_eV_per_atom": -0.855, "structure_is_from": "the Materials Project"}], "energy_above_that_mixture_meV_per_atom": 81}, "notes_on_the_results": {"notes": ["Another structure of this formula, one from the Materials Project in space group P6_3/mmc, lies 41 meV per atom below the crystal. That structure has a formation energy of −0.640 eV per atom and 27.3 Å³ per atom, and is listed with 6 atoms in its primitive cell. On its own mesh of k-points, that structure's gap is zero in r²SCAN+rVV10. The Materials Project or the COD lists a sample in that space group.", "No lower state came from starting with parallel spins.", "It has no gap, as the valence and conduction bands overlap, by at least 0.66 eV.", "With spin–orbit coupling it has no gap, as the valence and conduction bands overlap by at least 1.14 eV. Without it there is none, as they overlap by at least 0.66 eV. The two overlaps come from different k-points, so a change in them needn't all be the coupling's."], "on_the_method": {"known_error": "On compounds with a large volume per atom in our tests, it missed measured formation enthalpies by 0.06 eV per atom and volumes by 1.7% on average. Its competing phases and elements may have used any of our builds. Put on one zero, their energies agreed within 0.13 meV per atom in nine of ten, but about one magnetic run in fifty ended in another state."}}, "run_times": {"relaxation_and_ground_state": ["The learned potential PET-MAD, first guess at the structure, which DFT may not use (3 atoms): 11 s on 4 vCPUs (AMD EPYC).", "r²SCAN+rVV10 single point, 4 runs (3 atoms): from 5 s (8×8×8 k-mesh, light settings) to 11 s (8×8×8 k-mesh, spin-polarised, light settings) on 4 vCPUs (Intel Xeon), summing to 32 s.", "r²SCAN+rVV10 relaxation (3 atoms, 8×8×8 k-mesh, 5 steps): 15 s on 4 vCPUs (Intel Xeon).", "r²SCAN+rVV10 relaxation (3 atoms, 15×15×15 k-mesh, 4 steps): 11 s on 16 vCPUs (Intel Xeon).", "r²SCAN+rVV10 single point with band energies, 2 runs (3 atoms, 9×9×9 k-mesh): 9 s (bands at 8 k-points) and 12 s (bands at 228 k-points) on 4 vCPUs (Intel Xeon).", "r²SCAN+rVV10 single point with band energies (3 atoms, 9×9×9 k-mesh, bands at 632 k-points): 9 s on 16 vCPUs (Intel Xeon).", "r²SCAN+rVV10 single point with density of states (3 atoms, 13×13×13 k-mesh): 22 s on 4 vCPUs (Intel Xeon).", "r²SCAN+rVV10+SOC single point with density of states (3 atoms, 13×13×13 k-mesh): 20 s on 16 vCPUs (Intel Xeon).", "r²SCAN+rVV10+SOC single point with band energies (3 atoms, 13×13×13 k-mesh, bands at 9 k-points): 14 s on 16 vCPUs (Intel Xeon).", "Together these used 21 vCPU-minutes."]}}